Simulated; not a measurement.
{"material": "amorphous SiO₂/largely crystalline HfO₂ with an oxide layer of 75% Sc and 25% Gd", "family": "dipole layers between amorphous silica and largely crystalline hafnia", "design": {"dopant": "Sc", "codopant": "Gd", "share": 25}, "added_cations_1e14_per_cm2": {"Gd": 1.81, "Sc": 5.44}, "method": "Learned potentials made this structure. NEP89 quenched the two films, and PET-MAD relaxed them, and then, with every mass set to 25 u, melted the middle of the stack at 5000 K, held it at 3200 K for 4.5 ps, cooled it to 1400 K in 9 ps and then to 100 K, and relaxed it. r²SCAN in VASP at 420 eV (PAW, Γ point, dipole correction) then relaxed it for up to 12 steps, towards 0.12 eV/Å. Atoms tagged 0 stayed where the potentials put them, and those tagged 2 moved as one body. A threshold shift is the vacuum step of a blank, which is the same stack with a layer of HfO₂, less this stack's. The learned potential is poor for open 4f shells, so it melted Y in place of Gd, and only the DFT relaxation tells the two apart. There Gd is trivalent, with its 4f electrons held in the core, so their levels are left out of the gap. Our DFT code has no PAW file of Eu, Gd or Yb with 4f in the core, so VASP calculated these cells. The undoped ones are our DFT code's.", "check_against_measurements": "This method missed its check: for six elements, differences between mean shifts were 0.32 V off, where 0.25 was allowed and predicting no change gives 0.44. That supports a large change's direction, and not its size. The other quantities are unchecked. Measured with Gd alone, in other stacks: about −0.35 V from a cap of unknown dose, though +0.11 V without the gate's silicon overlayer (Caraveo-Frescas et al., Applied Physics Letters, 2012). Measured with Sc alone, in other stacks: −0.05 V for a whole film of its oxide, with fixed charge taken out (Adachi et al., ECS Transactions 11(4), 157, 2007).", "limits": "There is no silicon channel, gate metal or fixed charge, and the layer was put at the interface by hand. The potentials have no explicit long-range electrostatics. PET-MAD's energies favour large dipoles more than r²SCAN's do, so it probably exaggerates differences between layers. The slab's free faces can set its gap. The melt's height is fixed by an assumed volume for each oxide, which the added thickness mostly repeats.", "note": "This is one small glass. Its step scatters from glass to glass by 0.6 to 1.2 V, depending on the layer, so only the mean of many is a prediction. A state's shares are of its weight inside VASP's PAW spheres, and another division would give other shares.", "zero_of_the_shifts": "The blank only adds HfO₂ to HfO₂, which should shift nothing, yet its vacuum step lies 0.26 ± 0.05 V from that of the stack with no layer, for an unknown cause. So the zero of these shifts is unsure by about that much, and those from the blank were mostly more negative than the measured ones.", "threshold_shift_of_all_cells_V": {"mean": -0.302, "standard_error": 0.073, "cells": 128, "mean_from_the_stack_with_no_layer": -0.037}, "r2SCAN": {"vacuum_step_hafnia_less_silica_eV": -2.715, "slab_gap_eV": 3.314, "highest_filled_state_shares": {"Si": 0.01, "O": 0.97, "Hf": 0.0, "Gd": 0.02, "Sc": 0.0}, "lowest_empty_state_shares": {"Si": 0.0, "O": 0.14, "Hf": 0.84, "Gd": 0.0, "Sc": 0.02}, "threshold_shift_V": 0.863, "largest_force_left_eV_per_angstrom": 0.093, "dopants": {"Gd": {"effective_coordination_number": 4.44, "oxygen_bond_angstrom": 2.226, "share_of_its_oxygens_on_Si": 0.6, "share_of_its_oxygens_on_Hf": 0.4}, "Sc": {"effective_coordination_number": 4.77, "oxygen_bond_angstrom": 2.075, "share_of_its_oxygens_on_Si": 0.14, "share_of_its_oxygens_on_Hf": 0.86}}, "Si_O_Si_bridges": 44, "oxygens_on_one_Si": 8, "O_O_bonds": 0}, "structure_from_the_learned_potentials": {"cell_angstrom": [10.5, 10.5, 29.0], "elements": "Si Si Si O O O O O Si O O O O O O O O O Si O Si O O O Si O O O O O Si O Si O O Si Si O Si Si Si O O O Si O O O Si O O Si O Si Si O O O O O O O O Si O O O Si Si O Si Si Hf O O Hf Hf O Hf O O O O O O Hf O Hf O Hf Hf O O Hf Hf O O O O Hf O O Hf O O O O Hf Hf Hf O Hf O O O O O Hf O O O O O Hf O Hf Hf O Hf O O O Hf O Hf O O O O O Hf O O O O Gd O O Sc O O O Sc Sc O Sc O O O Sc O Sc Gd O", "tags": "10100011001001011011010010101011010110001111011001101101000110010101100012212221222112122222121212221112112111221111212111212122111122222121112111111111111111111111", "positions_angstrom": [[5.465, 9.454, 10.723], [5.356, 6.507, 5.986], [5.617, 1.461, 9.254], [4.18, 5.397, 5.825], [1.628, 4.806, 5.753], [1.114, 8.47, 7.92], [7.795, 1.359, 10.945], [7.297, 3.784, 11.74], [8.049, 5.33, 6.197], [6.78, 2.412, 8.65], [1.864, 9.888, 12.489], [6.089, 2.103, 6.134], [2.906, 4.525, 8.049], [5.333, 2.215, 10.685], [0.042, 10.028, 6.121], [3.248, 1.564, 12.732], [3.992, 5.608, 13.45], [6.75, 5.894, 5.392], [2.833, 5.618, 9.29], [4.037, 9.997, 11.161], [1.043, 8.726, 6.327], [5.43, 8.031, 9.955], [2.514, 9.02, 5.768], [9.442, 9.755, 8.454], [0.866, 1.671, 9.625], [4.476, 9.098, 7.672], [2.64, 7.337, 11.931], [7.927, 3.803, 6.706], [5.042, 10.237, 14.386], [8.487, 1.21, 6.903], [8.428, 4.897, 11.25], [2.24, 0.998, 10.203], [0.017, 8.71, 9.077], [9.932, 4.482, 11.75], [3.513, 2.834, 6.112], [2.813, 0.451, 11.654], [9.124, 0.722, 11.642], [0.571, 7.324, 5.667], [4.574, 1.642, 6.485], [4.758, 7.742, 8.506], [6.695, 2.312, 11.574], [10.26, 1.081, 10.591], [6.08, 10.456, 9.617], [8.981, 9.667, 11.782], [0.358, 5.767, 6.106], [1.01, 3.234, 9.982], [0.912, 8.849, 10.411], [5.62, 6.753, 7.568], [9.351, 6.058, 8.632], [1.336, 5.683, 9.982], [8.711, 4.945, 9.632], [4.083, 9.208, 6.091], [3.784, 5.358, 10.617], [0.871, 4.473, 11.017], [9.804, 0.37, 7.325], [9.595, 7.42, 9.419], [4.896, 7.964, 5.366], [0.142, 5.61, 7.727], [4.504, 1.344, 8.09], [6.305, 9.384, 12.154], [1.92, 4.657, 12.246], [0.369, 1.413, 8.03], [4.37, 0.25, 5.667], [3.121, 5.775, 12.091], [9.456, 5.36, 5.371], [9.256, 1.524, 13.058], [3.315, 7.041, 8.672], [1.382, 8.407, 11.928], [6.363, 10.366, 13.456], [8.207, 6.273, 7.518], [3.06, 4.377, 6.426], [7.349, 2.369, 7.114], [6.349, 7.745, 18.337], [9.917, 5.262, 23.577], [6.42, 8.068, 23.633], [8.138, 10.343, 19.517], [1.17, 9.22, 23.202], [9.919, 0.012, 23.578], [8.167, 3.969, 23.206], [10.222, 9.088, 16.535], [1.169, 7.75, 21.811], [1.167, 5.225, 21.619], [2.917, 5.262, 23.573], [1.108, 6.353, 17.884], [8.281, 3.809, 17.495], [2.919, 1.386, 22.103], [6.157, 8.605, 16.489], [8.17, 9.219, 23.206], [6.415, 2.819, 23.634], [6.418, 1.383, 22.108], [1.168, 3.97, 23.201], [8.166, 2.498, 21.82], [8.159, 1.083, 17.953], [2.919, 6.636, 22.103], [8.141, 4.978, 19.369], [4.677, 10.475, 21.62], [5.993, 5.321, 15.68], [2.919, 8.072, 23.628], [4.674, 5.226, 21.621], [4.669, 3.969, 23.204], [9.84, 3.887, 19.599], [4.734, 6.333, 18.04], [1.042, 10.49, 19.576], [8.169, 7.749, 21.817], [8.377, 7.19, 15.132], [1.077, 3.582, 17.781], [8.168, 5.222, 21.623], [2.903, 7.4, 18.093], [10.111, 7.863, 18.344], [2.814, 2.467, 17.562], [4.671, 7.75, 21.815], [9.916, 1.383, 22.106], [6.466, 1.203, 19.982], [8.632, 4.06, 14.69], [9.911, 1.208, 19.925], [6.327, 3.907, 19.179], [8.168, 10.473, 21.624], [8.408, 2.147, 14.722], [6.418, 5.26, 23.58], [1.142, 1.05, 17.836], [9.904, 6.408, 19.862], [3.155, 3.828, 19.125], [1.167, 10.475, 21.619], [7.877, 5.378, 15.919], [9.922, 8.071, 23.629], [4.779, 0.151, 19.481], [4.672, 9.22, 23.204], [1.166, 2.498, 21.812], [1.1, 4.914, 19.347], [9.919, 1.596, 15.909], [6.464, 6.384, 19.99], [2.891, 6.353, 19.921], [6.42, 6.633, 22.107], [4.669, 2.5, 21.814], [9.918, 6.634, 22.105], [6.419, 0.01, 23.582], [2.92, 0.012, 23.572], [8.024, 6.354, 17.841], [2.916, 2.822, 23.627], [7.938, 6.271, 11.849], [4.722, 5.021, 19.57], [4.684, 1.54, 17.981], [9.919, 2.821, 23.631], [9.906, 9.206, 19.808], [2.911, 0.619, 15.937], [8.699, 7.912, 12.875], [3.515, 3.531, 16.014], [2.893, 0.884, 19.951], [8.156, 8.95, 15.994], [6.328, 9.227, 19.668], [1.519, 8.798, 18.579], [6.342, 1.539, 13.061], [4.116, 5.548, 15.369], [4.313, 9.31, 16.05], [3.359, 7.507, 16.087], [9.859, 2.446, 18.033], [0.279, 7.776, 12.881], [6.581, 2.102, 15.71], [7.687, 10.026, 14.333], [6.643, 2.361, 17.707], [8.198, 8.773, 18.093], [0.817, 0.189, 16.023], [4.273, 1.878, 14.54], [4.192, 9.07, 18.221]]}, "structure_after_r2SCAN": {"cell_angstrom": [10.5, 10.5, 29.0], "elements": "Si Si Si O O O O O Si O O O O O O O O O Si O Si O O O Si O O O O O Si O Si O O Si Si O Si Si Si O O O Si O O O Si O O Si O Si Si O O O O O O O O Si O O O Si Si O Si Si Hf O O Hf Hf O Hf O O O O O O Hf O Hf O Hf Hf O O Hf Hf O O O O Hf O O Hf O O O O Hf Hf Hf O Hf O O O O O Hf O O O O O Hf O Hf Hf O Hf O O O Hf O Hf O O O O O Hf O O O O Gd O O Sc O O O Sc Sc O Sc O O O Sc O Sc Gd O", "tags": "10100011001001011011010010101011010110001111011001101101000110010101100012212221222112122222121212221112112111221111212111212122111122222121112111111111111111111111", "positions_angstrom": [[5.434, 9.47, 10.709], [5.356, 6.507, 5.986], [5.61, 1.461, 9.229], [4.18, 5.397, 5.825], [1.628, 4.806, 5.753], [1.114, 8.47, 7.92], [7.734, 1.365, 10.918], [7.282, 3.822, 11.661], [8.049, 5.33, 6.197], [6.78, 2.412, 8.65], [1.849, 9.892, 12.477], [6.089, 2.103, 6.134], [2.906, 4.525, 8.049], [5.28, 2.258, 10.621], [0.042, 10.028, 6.121], [3.1, 1.672, 12.588], [3.999, 5.573, 13.397], [6.75, 5.894, 5.392], [2.828, 5.617, 9.272], [4.025, 10.04, 11.169], [1.043, 8.726, 6.327], [5.403, 8.036, 9.972], [2.514, 9.02, 5.768], [9.442, 9.755, 8.454], [0.863, 1.694, 9.593], [4.476, 9.098, 7.672], [2.672, 7.355, 11.92], [7.927, 3.803, 6.706], [4.855, 10.462, 14.236], [8.487, 1.21, 6.903], [8.435, 4.898, 11.187], [2.189, 0.918, 10.121], [0.017, 8.71, 9.077], [9.925, 4.481, 11.722], [3.513, 2.834, 6.112], [2.753, 0.46, 11.594], [9.097, 0.791, 11.6], [0.571, 7.324, 5.667], [4.574, 1.642, 6.485], [4.758, 7.742, 8.506], [6.651, 2.379, 11.477], [10.215, 1.191, 10.558], [6.065, 10.459, 9.608], [9.014, 9.734, 11.76], [0.358, 5.767, 6.106], [1.082, 3.242, 9.981], [0.917, 8.84, 10.408], [5.62, 6.753, 7.568], [9.351, 6.058, 8.632], [1.335, 5.702, 9.98], [8.75, 4.895, 9.584], [4.083, 9.208, 6.091], [3.78, 5.337, 10.598], [0.874, 4.479, 11.0], [9.804, 0.37, 7.325], [9.591, 7.418, 9.43], [4.896, 7.964, 5.366], [0.142, 5.61, 7.727], [4.504, 1.344, 8.09], [6.277, 9.459, 12.148], [1.898, 4.689, 12.247], [0.369, 1.413, 8.03], [4.37, 0.25, 5.667], [3.117, 5.78, 12.052], [9.456, 5.36, 5.371], [9.214, 1.616, 13.002], [3.315, 7.041, 8.672], [1.392, 8.401, 11.912], [6.216, 10.531, 13.375], [8.207, 6.273, 7.518], [3.06, 4.377, 6.426], [7.349, 2.369, 7.114], [6.101, 7.903, 18.08], [9.642, 5.462, 23.304], [6.146, 8.269, 23.359], [7.858, 10.519, 19.259], [0.896, 9.42, 22.928], [9.644, 0.212, 23.305], [7.893, 4.169, 22.933], [9.989, 9.298, 16.331], [0.894, 7.95, 21.538], [0.893, 5.426, 21.346], [2.643, 5.462, 23.299], [0.848, 6.549, 17.652], [8.044, 3.999, 17.306], [2.644, 1.586, 21.829], [5.893, 8.764, 16.267], [7.896, 9.419, 22.932], [6.141, 3.019, 23.36], [6.143, 1.583, 21.834], [0.894, 4.17, 22.927], [7.892, 2.698, 21.546], [7.887, 1.245, 17.716], [2.645, 6.836, 21.829], [7.879, 5.171, 19.138], [4.402, 10.675, 21.347], [5.825, 5.43, 15.608], [2.645, 8.272, 23.355], [4.4, 5.426, 21.348], [4.394, 4.17, 22.93], [9.588, 4.117, 19.374], [4.44, 6.501, 17.752], [0.768, 10.691, 19.318], [7.895, 7.949, 21.543], [8.174, 7.335, 14.985], [0.836, 3.764, 17.582], [7.893, 5.423, 21.349], [2.629, 7.613, 17.844], [9.874, 8.063, 18.122], [2.553, 2.63, 17.356], [4.397, 7.95, 21.541], [9.642, 1.584, 21.832], [6.192, 1.39, 19.732], [8.389, 4.183, 14.483], [9.645, 1.414, 19.683], [6.058, 4.128, 18.958], [7.893, 10.674, 21.35], [8.168, 2.27, 14.532], [6.144, 5.46, 23.306], [0.877, 1.236, 17.606], [9.635, 6.628, 19.627], [2.895, 4.014, 18.925], [0.892, 10.675, 21.345], [7.7, 5.502, 15.732], [9.647, 8.271, 23.355], [4.506, 0.338, 19.228], [4.398, 9.42, 22.93], [0.892, 2.699, 21.538], [0.847, 5.11, 19.103], [9.662, 1.822, 15.763], [6.162, 6.594, 19.741], [2.642, 6.56, 19.672], [6.146, 6.833, 21.833], [4.395, 2.7, 21.54], [9.643, 6.835, 21.831], [6.145, 0.21, 23.308], [2.646, 0.212, 23.298], [7.752, 6.527, 17.631], [2.642, 3.022, 23.353], [7.917, 6.288, 11.715], [4.44, 5.22, 19.308], [4.427, 1.706, 17.742], [9.644, 3.021, 23.357], [9.638, 9.431, 19.55], [2.659, 0.908, 15.745], [8.687, 7.917, 12.767], [3.3, 3.769, 15.916], [2.622, 1.087, 19.69], [7.928, 9.114, 15.82], [6.056, 9.428, 19.37], [1.258, 8.98, 18.387], [6.257, 1.687, 12.971], [3.95, 5.739, 15.327], [4.049, 9.549, 15.851], [3.088, 7.749, 15.875], [9.606, 2.627, 17.818], [0.29, 7.738, 12.852], [6.327, 2.327, 15.528], [7.534, 10.356, 14.302], [6.371, 2.564, 17.505], [7.944, 8.92, 17.89], [0.559, 0.424, 15.76], [4.12, 2.183, 14.365], [3.895, 9.263, 18.004]]}, "run_times": ["melt and quench of 2 cells with the learned potential PET-MAD, 64 runs (164 atoms): 2,049 to 6,253 s each on 4 vCPUs (AMD EPYC, Intel Xeon).", "r²SCAN relaxation in VASP, 128 runs (164 atoms): 1,185 to 4,456 s each on 16 vCPUs (AMD EPYC, Intel Xeon).", "HSE06 single point in VASP, 4 runs (164 atoms): 1,251 to 1,996 s each on 16 vCPUs (AMD EPYC, Intel Xeon)."]}